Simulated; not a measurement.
{"property": "hyperfine couplings of a paramagnetic defect, as ESR and ENDOR would see them", "host": "Hf₀.₅Zr₀.₅O₂ in hafnia's polar orthorhombic form, with Hf and Zr in alternate (001) planes", "formula": "HfZrO4", "defect": "Co on a site of Hf", "symbol": "Co_Hf", "charge": -1, "spin_S": "2", "method": "Every coupling is calculated by DFT, and not measured, in the plane-wave PAW program VASP 6.6.1 (a patched build), with the tensors as in Szász, Hornos, Marsman and Gali (Phys. Rev. B 88, 075202). Each is under its method's name: the screened hybrid HSE06; DD-PBE0, an unscreened hybrid with a share of 1/ε∞ = 0.205 of exact exchange (with ε∞ from r²SCAN in our DFT code); the meta-GGA r²SCAN; or the GGA PBEsol. With less exact exchange a trapped carrier tends to spread further. The cell has 144 sites, on r²SCAN's lattice from our DFT code, with the Γ point alone, a cutoff of 400 eV and the PAW files Co_pv, Hf_sv, O and Zr_sv_GW. The starting structure and the spin came from an earlier search over sites, shapes and spins, in r²SCAN and HSE06 in our DFT code. HSE06 relaxed it at that spin, aiming at forces under 0.05 eV/Å. Each method was then made self-consistent at that one structure and spin, from HSE06's orbitals. The contact term includes VASP's perturbative term for the core's polarisation at Co and O, which VASP finds with a GGA's potential in every method. It leaves out the frozen core's polarisation at Hf and Zr. No quadrupole coupling is given for Hf, as the field gradient there depends too much on the PAW file or on spin–orbit coupling. No zero-field splitting is given, since this method can't give one for spins on heavier atoms or on separate anions. The calculation is scalar-relativistic, with no spin–orbit coupling, and so has no g shift and no orbital term. It has no vibrations either. Nuclear spins, moments and abundances are from EasySpin's table, after Stone (IAEA INDC(NDS)-0658 and 0650).", "lab_check": "For transition-metal guests' own nuclei, the method missed its check against 28 measured couplings: HSE06's median error in a coupling's size was 39%, with 8 within 30%. DD-PBE0's was 39%, r²SCAN's 51% and PBEsol's 48%. Even the 16 d³ and d⁵ ions of V to Fe, which have little orbital moment, were all too small in size in HSE06, by 30 to 57%. The 5 d⁷ and d⁸ ions of Co, Ni and Cu, whose orbital term is left out, were all too large, by 15 to 216%. For nuclei other than transition-metal guests' own, the method passed its check against 73 measured couplings of 45 centres: HSE06's median error in a coupling's size was 7%, with 65 within 30%. DD-PBE0's was 7%, r²SCAN's 10% and PBEsol's 19%. HSE06's median error in 16 measured quadrupole couplings' sizes was 8%, and 58 of 71 centres had the point group of their source's model. Signs weren't checked, and many of the measured values were read from abstracts or from others' tables. Another 8 measured centres have no finished calculation.", "known_error": "In tests in HSE06 on a few centres, the largest coupling of the atom with the most spin changed by up to 7% in a cell twice as large (5 centres, in SiC, AlN, Si₃N₄ and HfO₂), by up to 3% with a higher cutoff and finer grids (9 centres), and by under 1% when relaxed further (10). In the first two of those tests, weaker couplings changed by up to 11% and 6%. All of those were at the Γ point. For five more centres in smaller cells of InGaZnO₄, In₂O₃ and ZnO, three of them at a mean-value point, the higher cutoff and finer grids changed none by over 4%. In narrower gaps the spin reaches further, and the errors are larger: for Se⁺ in Si, in PBEsol, 512 sites on a mesh changed the nearest Si's coupling by about 20%, and a weaker one by over a factor of two. Each PAW file was tested on a few small radicals or free ions, against all-electron X2C in PySCF in the same functional, with the coupling's operator by our own code. Each isotope below has VASP's error in a for the worst test with s-like spin, and for the worst with pure p or d spin, whose a comes from polarisation alone, where there was such a test. Those errors are percentages of the all-electron HSE06 value, and a positive one lies on the side away from zero. With p or d spin, much of r²SCAN's and PBEsol's difference from HSE06 in a is this error in the core's treatment, so b and the atoms' spins compare the functionals more fairly. The field gradients weren't tested in that way. Quadrupole couplings of B, Zn, Ga, Ge and In may be somewhat off. Searching 47 defects again, with three times the random moves, found a state that was over 0.1 eV lower at 5 of their 154 stable charges (3%), all in oxides.", "definitions": "Couplings are for H = S·A·I, with the state's whole spin S, and include the sign of the isotope's magnetic moment. The isotropic part a is the contact term. The axial part b is half of the dipolar principal value of largest size, so an axial tensor has a + 2b along its axis and a − b across it. At g = 2, 28.0 MHz splits a line by 1 mT. Vzz is the electric field gradient's principal value of largest size, and η is |Vxx − Vyy|/|Vzz|. In the methods other than HSE06, b and Vzz are from the principal values whose axes lie nearest to HSE06's. An atom's spin is the net spin, in electrons, of all the space that is nearer to it than to any other atom, so a vacancy's is shared among its neighbours. The parts by angular momentum are those within its PAW sphere, which misses much of a diffuse orbital and can take in some of a neighbour's. Places are in Å from the defect's middle. They and the axes are in the Cartesian frame of the primitive cell below. A small v is a vacancy.", "notes": ["Spin lies in the d shell of Co. Except in high-spin d⁵ and octahedral d³, the missing orbital term can change its couplings by up to a factor of three, or even their sign.", "A small a of Zr is rough, and wasn't used in finding the point group. The couplings were calculated with VASP's fine grid doubled. "], "structure_in_HSE06": {"in_words": "One Co lies on a 7-fold site of Hf, with 6 O at 1.86 to 2.22 Å.", "atoms_as_element_x_y_z_spin": ["Co 0.00 0.00 0.00 3.20", "O -0.99 1.38 -0.77 0.27", "O 0.41 0.84 1.78 0.12", "O 1.63 0.85 -0.82 0.12", "O -1.50 -1.14 1.08 0.07", "O 1.14 -1.50 1.17 0.08", "O 0.90 -1.52 -1.35 0.08", "O -1.88 -1.34 -1.50 0.00"]}, "spin_on_all_atoms_by_element": {"HSE06": {"Co": 3.2, "Hf": 0.01, "O": 0.78, "Zr": 0.01}, "DD-PBE0": {"Co": 3.16, "Hf": 0.01, "O": 0.82, "Zr": 0.02}, "r²SCAN": {"Co": 3.06, "Hf": 0.01, "O": 0.91, "Zr": 0.02}, "PBEsol": {"Co": 2.92, "Hf": 0.02, "O": 1.02, "Zr": 0.03}}, "isotopes": {"⁵⁹Co": {"I": "7/2", "γ/2π_MHz/T": 10.077, "Q_barn": 0.42, "natural_abundance_percent": 100.0, "tests_on_radicals": {"with pure d spin": {"all_electron_a_in_HSE06_MHz": -307, "VASP's_error_percent": {"HSE06": 6, "r²SCAN": 34, "PBEsol": 7}}}}, "¹⁷O": {"I": "5/2", "γ/2π_MHz/T": -5.774, "Q_barn": -0.0256, "natural_abundance_percent": 0.038, "tests_on_radicals": {"with s-like spin": {"all_electron_a_in_HSE06_MHz": -275, "VASP's_error_percent": {"HSE06": 3, "r²SCAN": 15, "PBEsol": 6}}, "with pure p spin": {"all_electron_a_in_HSE06_MHz": -58.8, "VASP's_error_percent": {"HSE06": 5, "r²SCAN": 69, "PBEsol": 19}}, "VASP's_error_in_b_in_HSE06_percent": 2}}, "¹⁷⁷Hf": {"I": "7/2", "γ/2π_MHz/T": 1.728, "Q_barn": 3.37, "natural_abundance_percent": 18.6, "tests_on_radicals": {"with pure d spin": "none", "with s-like spin": {"all_electron_a_in_HSE06_MHz": 511, "VASP's_error_percent": {"HSE06": 10, "r²SCAN": 10, "PBEsol": 12}}, "VASP's_error_in_b_in_HSE06_percent": -7}}, "⁹¹Zr": {"I": "5/2", "γ/2π_MHz/T": -3.975, "Q_barn": -0.176, "natural_abundance_percent": 11.22, "tests_on_radicals": {"with pure d spin": {"all_electron_a_in_HSE06_MHz": 241, "VASP's_error_percent": {"HSE06": 16, "r²SCAN": 58}}, "with s-like spin": {"all_electron_a_in_HSE06_MHz": -255, "VASP's_error_percent": {"HSE06": -12, "r²SCAN": -9, "PBEsol": -10}}, "VASP's_error_in_b_in_HSE06_percent": 0}}}, "about_the_shells": "No symmetry was imposed on the runs. The approximate point group has those of the crystal's operations that keep the nearby atoms within 0.07 Å (0.2 Å in a flexible network, if its bonds match), and the main spins and their couplings within 15%, in HSE06 or on a mesh if one was run. Spins and tensors are averaged over it, since the supercell and its k-point often have less symmetry than the defect. Where they split like nuclei by more than that, the group found is too low. A shell is the nuclei of one element that lie about as far from the defect's middle and whose principal values match within about 5% of the largest, by symmetry or by chance. Its values are their mean, and its place, neighbours and axis are those of one of them. Only the defect's own atoms, those with the most spin and the most strongly coupled are given, and none that lies nearly as close to the defect's image in the next cell. The values are for one frozen structure, whose spin can be gathered on fewer atoms than ESR finds. A real centre that hops or tunnels between like distortions shows their average, and one on another of the host's sites may differ.", "approximate_point_group": "C1", "shells": [{"nucleus": "⁵⁹Co", "count": 1, "role": "the defect's own and the one with the most spin in HSE06", "place_Å": "0.00 0.00 0.00", "neighbours": "6 O at 1.86 to 2.22 Å", "spin_on_each_atom": {"HSE06": 3.198, "DD-PBE0": 3.156, "r²SCAN": 3.065, "PBEsol": 2.925}, "spin_in_its_sphere_in_HSE06": {"s": 0.003, "p": 0.018, "d": 3.144}, "isotropic_a_MHz": {"HSE06": -162, "DD-PBE0": -155, "r²SCAN": -133, "PBEsol": -118}, "core's_part_of_a_in_HSE06_MHz": -207, "axial_b_MHz": {"HSE06": 47.0, "DD-PBE0": 46.2, "r²SCAN": 41.7, "PBEsol": 41.4}, "principal_values_in_HSE06_MHz": [-218, -199, -67.7], "axis_of_b_in_HSE06": "0.68 -0.63 0.37", "quadrupole_coupling_eQVzz/h_MHz": {"HSE06": 184, "DD-PBE0": 180, "r²SCAN": 157, "PBEsol": 157}, "η_in_HSE06": 0.17}, {"nucleus": "¹⁷O", "count": 1, "place_Å": "0.41 0.84 1.78", "from_the_nearest_atom_with_the_most_spin_Å": 2.01, "neighbours": "2 Zr at 2.00 to 2.13 Å and 1 Co at 2.01 Å", "spin_on_each_atom": {"HSE06": 0.116, "DD-PBE0": 0.12, "r²SCAN": 0.124, "PBEsol": 0.137}, "spin_in_its_sphere_in_HSE06": {"s": 0.008, "p": 0.099}, "isotropic_a_MHz": {"HSE06": -14.7, "DD-PBE0": -14.5, "r²SCAN": -15.9, "PBEsol": -13.9}, "core's_part_of_a_in_HSE06_MHz": 3.99, "axial_b_MHz": {"HSE06": -4.95, "DD-PBE0": -5.03, "r²SCAN": -5.02, "PBEsol": -5.1}, "principal_values_in_HSE06_MHz": [-24.6, -10.4, -9.03], "axis_of_b_in_HSE06": "0.21 0.43 0.88", "quadrupole_coupling_eQVzz/h_MHz": {"HSE06": -2.77, "DD-PBE0": -2.8, "r²SCAN": -2.73, "PBEsol": -2.86}, "η_in_HSE06": 0.83}, {"nucleus": "¹⁷O", "count": 1, "place_Å": "-0.99 1.38 -0.77", "from_the_nearest_atom_with_the_most_spin_Å": 1.86, "neighbours": "1 Co at 1.86 Å, 1 Hf at 2.19 Å and 1 Zr at 2.23 Å", "spin_on_each_atom": {"HSE06": 0.273, "DD-PBE0": 0.284, "r²SCAN": 0.31, "PBEsol": 0.329}, "spin_in_its_sphere_in_HSE06": {"s": 0.01, "p": 0.225}, "isotropic_a_MHz": {"HSE06": -17.9, "DD-PBE0": -17.3, "r²SCAN": -21.4, "PBEsol": -14.8}, "core's_part_of_a_in_HSE06_MHz": 9.36, "axial_b_MHz": {"HSE06": 3.04, "DD-PBE0": 3.05, "r²SCAN": 3.04, "PBEsol": 2.64}, "principal_values_in_HSE06_MHz": [-23.5, -18.4, -11.8], "quadrupole_coupling_eQVzz/h_MHz": {"HSE06": -2.58, "DD-PBE0": -2.41, "r²SCAN": -2.03, "PBEsol": -1.61}, "η_in_HSE06": 0.81}, {"nucleus": "¹⁷O", "count": 1, "place_Å": "1.63 0.85 -0.82", "from_the_nearest_atom_with_the_most_spin_Å": 2.01, "neighbours": "1 Co at 2.01 Å, 1 Hf at 2.02 Å and 1 Zr at 2.13 Å", "spin_on_each_atom": {"HSE06": 0.12, "DD-PBE0": 0.124, "r²SCAN": 0.133, "PBEsol": 0.148}, "spin_in_its_sphere_in_HSE06": {"s": 0.008, "p": 0.102}, "isotropic_a_MHz": {"HSE06": -15.0, "DD-PBE0": -14.8, "r²SCAN": -16.3, "PBEsol": -14.4}, "core's_part_of_a_in_HSE06_MHz": 4.12, "axial_b_MHz": {"HSE06": -4.12, "DD-PBE0": -4.11, "r²SCAN": -3.96, "PBEsol": -3.82}, "principal_values_in_HSE06_MHz": [-23.2, -12.8, -9.02], "axis_of_b_in_HSE06": "0.84 0.38 -0.39", "quadrupole_coupling_eQVzz/h_MHz": {"HSE06": -2.18, "DD-PBE0": -2.17, "r²SCAN": -2.05, "PBEsol": -2.09}, "η_in_HSE06": 0.78}, {"nucleus": "¹⁷O", "count": 1, "place_Å": "0.90 -1.52 -1.35", "from_the_nearest_atom_with_the_most_spin_Å": 2.22, "neighbours": "2 Zr at 2.09 to 2.22 Å, 1 Co at 2.22 Å and 1 Hf at 2.23 Å", "spin_on_each_atom": {"HSE06": 0.076, "DD-PBE0": 0.081, "r²SCAN": 0.093, "PBEsol": 0.109}, "spin_in_its_sphere_in_HSE06": {"s": 0.005, "p": 0.064}, "isotropic_a_MHz": {"HSE06": -9.45, "DD-PBE0": -9.51, "r²SCAN": -11.0, "PBEsol": -9.8}, "core's_part_of_a_in_HSE06_MHz": 2.59, "axial_b_MHz": {"HSE06": -3.53, "DD-PBE0": -3.68, "r²SCAN": -4.05, "PBEsol": -4.34}, "principal_values_in_HSE06_MHz": [-16.5, -6.2, -5.65], "axis_of_b_in_HSE06": "-0.39 0.62 0.68", "quadrupole_coupling_eQVzz/h_MHz": {"HSE06": -1.78, "DD-PBE0": -1.78, "r²SCAN": -1.81, "PBEsol": -1.81}, "η_in_HSE06": 0.3}, {"nucleus": "¹⁷O", "count": 1, "place_Å": "1.14 -1.50 1.17", "from_the_nearest_atom_with_the_most_spin_Å": 2.22, "neighbours": "1 Hf at 2.10 Å, 2 Zr at 2.11 to 2.23 Å and 1 Co at 2.22 Å", "spin_on_each_atom": {"HSE06": 0.076, "DD-PBE0": 0.079, "r²SCAN": 0.085, "PBEsol": 0.087}, "spin_in_its_sphere_in_HSE06": {"s": 0.005, "p": 0.067}, "isotropic_a_MHz": {"HSE06": -9.19, "DD-PBE0": -9.17, "r²SCAN": -10.6, "PBEsol": -9.35}, "core's_part_of_a_in_HSE06_MHz": 2.69, "axial_b_MHz": {"HSE06": -3.62, "DD-PBE0": -3.66, "r²SCAN": -3.84, "PBEsol": -3.62}, "principal_values_in_HSE06_MHz": [-16.4, -5.93, -5.21], "axis_of_b_in_HSE06": "-0.48 0.69 -0.54", "quadrupole_coupling_eQVzz/h_MHz": {"HSE06": -1.05, "DD-PBE0": -1.05, "r²SCAN": -1.07, "PBEsol": -1.03}, "η_in_HSE06": 0.68}, {"nucleus": "¹⁷⁷Hf", "count": 1, "place_Å": "-2.75 2.47 -0.07", "from_the_nearest_atom_with_the_most_spin_Å": 3.7, "neighbours": "7 O at 2.02 to 2.31 Å", "spin_on_each_atom": {"HSE06": 0.004, "DD-PBE0": 0.005, "r²SCAN": 0.005, "PBEsol": 0.007}, "spin_in_its_sphere_in_HSE06": {"p": 0.001, "d": 0.002}, "isotropic_a_MHz": {"HSE06": 2.13, "DD-PBE0": 2.25, "r²SCAN": 2.16, "PBEsol": 2.66}, "axial_b_MHz": {"HSE06": 0.41, "DD-PBE0": 0.43, "r²SCAN": 0.45, "PBEsol": 0.52}, "principal_values_in_HSE06_MHz": [2.96, 1.74, 1.69], "axis_of_b_in_HSE06": "0.76 -0.54 -0.35"}, {"nucleus": "⁹¹Zr", "count": 1, "place_Å": "-0.46 2.51 2.46", "from_the_nearest_atom_with_the_most_spin_Å": 3.54, "neighbours": "7 O at 2.00 to 2.29 Å", "spin_on_each_atom": {"HSE06": 0.005, "DD-PBE0": 0.006, "r²SCAN": 0.007, "PBEsol": 0.01}, "spin_in_its_sphere_in_HSE06": {"s": 0.001, "p": 0.001, "d": 0.003}, "isotropic_a_MHz": {"HSE06": -1.87, "DD-PBE0": -1.96, "r²SCAN": -2.09, "PBEsol": -2.37}, "axial_b_MHz": {"HSE06": -0.39, "DD-PBE0": -0.41, "r²SCAN": -0.46, "PBEsol": -0.55}, "principal_values_in_HSE06_MHz": [-2.66, -1.71, -1.25], "axis_of_b_in_HSE06": "-0.58 0.81 0.10", "quadrupole_coupling_eQVzz/h_MHz": {"HSE06": -23.4, "DD-PBE0": -23.4, "r²SCAN": -22.9, "PBEsol": -23.0}, "η_in_HSE06": 0.94}], "agreement_between_methods": {"about": "Each is against HSE06. The overlap is 1 − Σ|s − s′|/Σ(|s| + |s′|) over all atoms, and is 1 where their spins are the same. The counts and the mean are over the shells above that have a principal value of 5 MHz or more in HSE06, and the mean is of the changes' sizes, in the principal value whose axis lies nearest to that of HSE06's largest. DD-PBE0 has nearly HSE06's share of exact exchange in this host, so their agreement is little test.", "DD-PBE0": {"overlap_of_the_atoms'_spins": 0.99, "shells_with_the_same_sign_of_a": "6 of 6", "same_strongest_shell": true, "mean_change_in_the_largest_principal_value_percent": 2}, "r²SCAN": {"overlap_of_the_atoms'_spins": 0.97, "shells_with_the_same_sign_of_a": "6 of 6", "same_strongest_shell": true, "mean_change_in_the_largest_principal_value_percent": 11}, "PBEsol": {"overlap_of_the_atoms'_spins": 0.93, "shells_with_the_same_sign_of_a": "6 of 6", "same_strongest_shell": true, "mean_change_in_the_largest_principal_value_percent": 12}}, "host_crystal": {"space_group": "Pc", "primitive_cell_Å": ["0.0000 5.0511 0.0000", "-0.0077 0.0000 5.0781", "5.2654 0.0000 -0.0080"], "supercell_matrix": [[-2, 1, -1], [1, -2, -1], [-1, -2, 1]], "nearest_image_Å": 12.5}, "run_times": ["a rough start in PBEsol or PBEsol+U, an HSE06 relaxation, and the couplings in HSE06 and then in the three other methods, in VASP (144 atoms): 12,300 s on 16 vCPUs (AMD EPYC)."]}